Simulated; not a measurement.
{"formula": "ScRhIrGa", "space_group": "Pmmm", "property": "Mössbauer parameters", "of": {"nucleus": "193Ir"}, "method": {"name": "r²SCAN", "program": "dft", "known_error": "These runs use's own PAW data, which differ from the ground state's."}, "notes": ["Spin–orbit coupling is left out, which can move the gradients at and beside Ir. In our tests it moved some heavy elements' by next to nothing, and Bi's in Bi₂Se₃ by over half."], "values": {"sites": {"Ir": {"isomer_shift_mm_per_s": -0.1, "quadrupole_splitting_mm_per_s": 2.74, "Vzz_1e21_V_per_m2": 16.2, "asymmetry": 0.79, "Vzz_axis": "along a"}}}, "structure": {"cell": {"a": 3.323, "b": 4.203, "c": 4.268}, "sites": [["Sc", "1a", 0, 0, 0], ["Rh", "1f", 0.5, 0.5, 0], ["Ir", "1d", 0.5, 0, 0.5], ["Ga", "1g", 0, 0.5, 0.5]], "relaxed_in": "r²SCAN", "starting_structure": "a calculated one from the Alexandria database"}, "ground_state": {"method": "r²SCAN", "program": "dft", "energy_above_hull_meV_per_atom": 19, "magnetic_order": "none"}, "notes_on_the_results": {"notes": ["The parameters are for atoms at rest. Velocities are for the γ ray of 73 keV. The splitting has the sign of eQVzz, for the ground level's tabulated quadrupole moment Q of +751 mb (Stone, IAEA, INDC(NDS)-0833, 2021).", "By Löwdin's projections in the DFT code, Ir's d orbitals hold 8.14 electrons, and dxy + dx²−y² − (dxz + dyz)/2 − dz² is 0.00, with z along the axis of Vzz. These counts move charge from anions to cations, so they compare only between sites with like neighbours, and to about 0.03 electron. A positive imbalance makes Vzz more positive, but uneven p orbitals, which aren't counted, often outweigh it.", "The isomer shift is against Ir metal, from the density at the nucleus by a straight line that is fitted to the measured shifts of 7 sites. So few sites make the known error itself unsure, and five of them are complex ions, which we calculated in salts of our own choice.", "The remaining notes are on the crystal's structure and ground state.", "The crystal lies 19 meV per atom above another structure of this formula, one from Alexandria in space group F-43m."]}, "run_times": {"this_property": ["r²SCAN single point with electric field gradients (4 atoms, 16,416 k-points): 1.8 min on 4 vCPUs (Intel Xeon).", "r²SCAN single point with electric field gradients on a coarser k-mesh as a check (4 atoms, 6,552 k-points): 78 s on 4 vCPUs (Intel Xeon).", "r²SCAN single point (4 atoms, 3,388 k-points): 35 s on 4 vCPUs (AMD EPYC).", "Together these used 15 vCPU-minutes."]}}